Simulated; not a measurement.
{"material": "amorphous Ga₂₈Ge₂₈Se₄₄", "nominal_atomic_percent": {"Ga": 28.0, "Ge": 28.0, "Se": 44.0}, "how_its_cells_were_made": "A learned potential (a NEP) cooled 6 melts of about 100 atoms (starting temperature 1200 K) at 0.7 K/ps, under 0.3 GPa, and another, PET-MAD, annealed them. VASP, in r²SCAN+rVV10 without spin, then relaxed each glass's atoms and volume at 0 K. The melts were cooled under a load, which was chosen to bring six trial glasses near their measured densities. So fast a quench leaves more disorder than a real glass has, and the composition may really crystallise or unmix.", "cells": 6, "density": {"method": "The volume that VASP's r²SCAN+rVV10 gave after the learned potential's quench.", "known_error": "It was about 4% under the measured density in 32 chalcogenide glasses and films.", "g_per_cm3": 4.86}, "thermal_conductivity": {"method": "Calculated by the harmonic theory of Allen and Feldman, in r²SCAN+rVV10 without spin, by our plane-wave PAW DFT code. That relaxed each cell's atoms again at its volume, to 0.003 eV/Å, and found its force constants by perturbation theory, at 420 eV and Γ. They were interpolated to 4×4×4 wavevectors, with the long-ranged forces of the Born charges. Those forces are left out in cell 1, and the levels there are smeared by 0.05 eV. A mode's diffusivity sums its couplings to the others by the heat flux, and we gave that sum's delta function a Gaussian's standard deviation of 0.49 to 0.52 meV, which is four spacings of the lower half of the modes. The modes have Bose–Einstein statistics, and the structure is frozen at every temperature. Anharmonicity, the long free paths of sound waves, any electrons' heat and a film's interfaces are left out.", "known_error": "It usually reads low, and it failed its check on changes. For about 35 chalcogenide glasses and films at room temperature, it gave a median of about 0.75 of the measured value, and 0.6 to 1.15 for eight in ten. Most bulk selenides read about 0.7, as did Ge₂Sb₂Te₅, the best-measured film, while one laboratory's films and two Te-rich glasses mostly read high. It followed the changes among bulk Ge–Ga–Se glasses, but among like tellurides it did worse than assuming none. Other temperatures are unchecked, and many such glasses soften or crystallise below 600 K.", "numerical_tests": "In tests on about ten chalcogenide cells, another k-point moved the value at 300 K by up to 4%, and the recommended 500 eV by about 1% at most. Leaving out the Born charges' forces lowered it by 2 to 6%. VASP's force constants, with our own sum, gave 7% more in one cell. Twice the atoms moved GeSe₂'s by −1 ± 3%.", "at_300_k_w_per_m_k": 0.253, "its_standard_error_over_the_cells": 0.004, "by_cell_at_300_k_w_per_m_k": {"1": 0.257, "2": 0.238, "3": 0.245, "4": 0.254, "5": 0.257, "6": 0.264}, "thermal_diffusivity_at_300_k_mm2_per_s": 0.164, "by_temperature_w_per_m_k": {"100 K": 0.214, "150 K": 0.236, "200 K": 0.245, "250 K": 0.25, "300 K": 0.253, "400 K": 0.255, "500 K": 0.257, "600 K": 0.257}, "notes_on_the_results": {"cautions": ["Cell 1: Its response to a field was very uneven, or off by over 10% by the program's estimate, so it was run again without the field."]}}, "minimum_thermal_conductivity": {"method": "Cahill and Pohl's formula, for comparison, with the speeds of sound from Voigt's averages of VASP's r²SCAN+rVV10 elastic constants. For those a learned potential proposed how the ions follow a strain.", "known_error": "It reads high. For about 35 chalcogenides, the value at 300 K was a median 1.3 times the measured one, and 1.1 to 2.1 for eight in ten. Such cells' Young's moduli average about 14% under the measured ones, so the speeds are probably a little low.", "longitudinal_and_transverse_speeds_km_per_s": [3.37, 1.93], "at_300_k_w_per_m_k": 0.45, "at_high_temperature_w_per_m_k": 0.46}, "thermodynamics": {"method": "Our harmonic sums over the same r²SCAN+rVV10 modes of our DFT code, at constant volume.", "known_error": "They weren't checked against measurements. They leave out anharmonicity, expansion, the glass transition and the configurational entropy.", "heat_capacity_j_per_g_k": {"100 K": 0.224, "150 K": 0.273, "200 K": 0.297, "250 K": 0.309, "300 K": 0.316, "400 K": 0.324, "500 K": 0.328, "600 K": 0.33}, "vibrational_entropy_at_300_k_j_per_k_and_mole_of_atoms": 37.6, "zero_point_energy_mev_per_atom": 28.4}, "vibrations": {"method": "Our sums over the same harmonic r²SCAN+rVV10 modes and Allen–Feldman diffusivities of our DFT code, with the cells pooled. A participation ratio is 1 where all atoms share a mode's energy equally.", "known_error": "They weren't checked against measurements. In four cells of various glasses, VASP's wavenumbers agreed within about 5 cm⁻¹ (root mean square). So small a cell describes the lowest band poorly, and overstates a localised mode's participation ratio.", "columns": ["per cent of the modes", "their mean diffusivity in mm²/s", "per cent of the conductivity at 300 K", "their mean participation ratio at Γ", "per cent of the infrared intensity at Γ, by the Born charges of cells 2, 3, 4, 5 and 6"], "by_wavenumber_per_cm": {"0 to 20": [0.5, 1.51, 4.8, 0.16, 0.1], "20 to 40": [4.0, 0.482, 12.2, 0.37, 1.5], "40 to 60": [8.6, 0.324, 17.9, 0.5, 1.6], "60 to 80": [11.3, 0.261, 18.8, 0.53, 2.7], "80 to 100": [11.3, 0.206, 14.7, 0.54, 3.1], "100 to 120": [7.6, 0.141, 6.7, 0.44, 3.5], "120 to 140": [3.9, 0.117, 2.9, 0.34, 3.6], "140 to 160": [5.0, 0.112, 3.4, 0.3, 6.6], "160 to 180": [6.5, 0.1, 4.0, 0.34, 8.1], "180 to 200": [7.4, 0.084, 3.8, 0.34, 11.3], "200 to 220": [7.9, 0.077, 3.6, 0.32, 16.8], "220 to 240": [8.2, 0.068, 3.2, 0.3, 16.2], "240 to 260": [7.3, 0.053, 2.2, 0.23, 11.6], "260 to 280": [6.0, 0.04, 1.4, 0.16, 8.0], "280 to 300": [3.5, 0.018, 0.4, 0.08, 4.0], "300 to 320": [0.9, 0.007, 0.0, 0.05, 1.1], "320 to 340": [0.1, 0.003, 0.0, 0.02, 0.3]}}, "dielectric_response": {"method": "Perturbation theory in r²SCAN+rVV10 by our DFT code, on one shifted k-point, with the ions' part from the harmonic modes at Γ. One soft mode can dominate that part in a cell, so these are medians over cells 2, 3, 4, 5 and 6.", "known_error": "These weren't checked against measurements, and defect levels in a quenched cell's gap can inflate them. In 99 chalcogenide cells the electronic constant was a median 6% above that of a method in VASP, and the static one 9%. In cells 2, 3, 4, 5 and 6, the program warned that the k-points may be too few for this response.", "electronic_dielectric_constant": 11.6, "static_dielectric_constant": 19.8, "mean_born_charges_e": {"Ga": 2.39, "Ge": 0.94, "Se": -2.09}}, "run_times": ["r²SCAN+rVV10 relaxation, perturbation theory with a field and Allen–Feldman sums in our DFT code, 6 runs (100 atoms): 2,870 to 3,407 s each on 16 vCPUs (AMD EPYC).", "r²SCAN+rVV10 relaxation, perturbation theory and Allen–Feldman sums in our DFT code (100 atoms): 2,921 s on 16 vCPUs (AMD EPYC)."]}